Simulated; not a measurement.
{"material": "amorphous Ge₂₈As₁₀Si₁₀Se₅₂", "nominal_atomic_percent": {"As": 10.0, "Ge": 28.0, "Se": 52.0, "Si": 10.0}, "how_its_cells_were_made": "A learned potential (a NEP) cooled 6 melts of about 100 atoms (starting temperature 1200 K) at 0.7 K/ps, under 0.3 GPa, and another, PET-MAD, annealed them. VASP, in r²SCAN+rVV10 without spin, then relaxed each glass's atoms and volume at 0 K. The melts were cooled under a load, which was chosen to bring six trial glasses near their measured densities. So fast a quench leaves more disorder than a real glass has, and the composition may really crystallise or unmix.", "cell": "Number 5 of 6. One cell's values scatter about the glass's.", "atoms_in_the_cell": {"As": 10, "Ge": 28, "Se": 52, "Si": 10}, "structure": {"method": "A learned potential's quench, last relaxed in r²SCAN+rVV10 by our DFT code.", "cubic_cell_side_angstrom": 14.147, "positions_angstrom": {"As": [[13.58, 7.45, 3.49], [8.37, 7.05, 8.57], [6.77, 5.21, 8.06], [0.94, 5.68, 2.54], [1.88, 7.09, 0.72], [6.47, 6.1, 5.75], [3.06, 6.44, 3.61], [2.7, 5.21, 13.5], [9.56, 13.21, 5.93], [13.82, 7.04, 13.72]], "Ge": [[9.68, 6.84, 0.69], [4.46, 4.51, 2.73], [6.6, 10.14, 6.54], [4.59, 7.34, 6.67], [0.28, 0.37, 1.33], [8.36, 7.64, 11.45], [7.59, 1.34, 9.01], [8.25, 3.31, 7.49], [6.83, 12.55, 3.17], [2.27, 1.32, 12.6], [5.84, 7.0, 0.52], [9.87, 13.86, 11.35], [14.0, 9.04, 12.29], [11.42, 5.06, 5.96], [12.92, 8.47, 1.35], [3.18, 3.85, 10.42], [13.81, 11.17, 4.76], [8.95, 13.6, 8.2], [12.17, 6.47, 9.57], [5.13, 1.44, 9.44], [7.87, 8.01, 6.44], [11.93, 4.28, 1.42], [7.34, 12.37, 5.54], [13.81, 10.74, 0.98], [11.21, 11.3, 6.56], [8.56, 11.43, 9.32], [0.66, 7.69, 6.19], [10.03, 7.99, 5.36]], "Se": [[4.68, 2.14, 11.7], [12.74, 8.94, 10.17], [3.37, 3.5, 0.86], [11.04, 13.92, 9.3], [8.14, 1.36, 11.35], [1.42, 9.51, 7.65], [4.91, 11.66, 13.37], [7.71, 8.21, 13.86], [4.7, 6.32, 12.72], [2.0, 10.49, 0.71], [12.59, 0.41, 5.61], [11.75, 7.24, 6.99], [7.78, 11.15, 1.52], [4.58, 11.83, 3.01], [5.7, 14.1, 6.05], [11.44, 0.07, 13.11], [6.3, 10.4, 9.06], [6.61, 5.28, 2.0], [10.12, 5.89, 4.15], [0.33, 13.17, 8.44], [13.01, 11.1, 12.91], [4.46, 2.78, 4.39], [13.52, 3.05, 13.98], [1.12, 9.13, 4.03], [10.64, 3.54, 7.61], [9.88, 3.37, 14.11], [13.55, 4.17, 5.43], [10.65, 9.01, 1.12], [0.89, 1.88, 3.22], [7.87, 5.15, 11.42], [2.81, 0.02, 1.22], [11.23, 2.42, 2.94], [1.93, 1.61, 6.65], [1.99, 9.07, 11.24], [4.42, 7.35, 9.07], [1.81, 13.13, 12.03], [4.46, 9.53, 5.74], [11.35, 3.3, 10.92], [1.72, 12.49, 5.02], [0.5, 6.13, 9.12], [7.11, 0.68, 2.53], [3.86, 13.62, 9.1], [8.28, 2.65, 5.18], [8.94, 11.66, 11.66], [10.95, 6.63, 12.61], [2.74, 5.9, 5.97], [9.97, 9.88, 8.26], [10.72, 9.99, 4.41], [1.2, 2.13, 10.29], [13.08, 12.35, 2.52], [4.89, 8.66, 1.92], [4.24, 3.25, 8.24]], "Si": [[13.07, 2.21, 4.23], [2.79, 12.42, 13.92], [9.96, 4.67, 12.13], [5.53, 10.76, 1.24], [6.52, 8.09, 9.76], [0.76, 8.38, 9.45], [0.58, 13.96, 6.28], [1.92, 0.63, 8.71], [11.65, 2.33, 12.98], [6.41, 1.55, 4.53]]}}, "density": {"method": "The volume that VASP's r²SCAN+rVV10 gave after the learned potential's quench.", "known_error": "It was about 4% under the measured density in 32 chalcogenide glasses and films.", "g_per_cm3": 4.21}, "thermal_conductivity": {"method": "Calculated by the harmonic theory of Allen and Feldman, in r²SCAN+rVV10 without spin, by our plane-wave PAW DFT code. That relaxed the cell's atoms again at its volume, to 0.003 eV/Å, and found its force constants by perturbation theory, at 300 eV and Γ. They were interpolated to 4×4×4 wavevectors, with the long-ranged forces of the Born charges. A mode's diffusivity sums its couplings to the others by the heat flux, and we gave that sum's delta function a Gaussian's standard deviation of 0.47 meV, which is four spacings of the lower half of the modes. The modes have Bose–Einstein statistics, and the structure is frozen at every temperature. Anharmonicity, the long free paths of sound waves, any electrons' heat and a film's interfaces are left out.", "known_error": "It usually reads low, and it failed its check on changes. For about 35 chalcogenide glasses and films at room temperature, it gave a median of about 0.75 of the measured value, and 0.6 to 1.15 for eight in ten. Most bulk selenides read about 0.7, as did Ge₂Sb₂Te₅, the best-measured film, while one laboratory's films and two Te-rich glasses mostly read high. It followed the changes among bulk Ge–Ga–Se glasses, but among like tellurides it did worse than assuming none. Other temperatures are unchecked, and many such glasses soften or crystallise below 600 K.", "at_300_k_w_per_m_k": 0.165, "along_x_y_and_z_at_300_k_w_per_m_k": [0.14, 0.183, 0.173], "by_temperature_w_per_m_k": {"100 K": 0.146, "150 K": 0.157, "200 K": 0.162, "250 K": 0.164, "300 K": 0.165, "400 K": 0.167, "500 K": 0.168, "600 K": 0.168}}, "dielectric_response": {"method": "Perturbation theory in r²SCAN+rVV10 by our DFT code, on one shifted k-point, with the ions' part from the harmonic modes at Γ. One soft mode can dominate that part in a cell.", "known_error": "These weren't checked against measurements, and defect levels in a quenched cell's gap can inflate them. In 99 chalcogenide cells the electronic constant was a median 6% above that of a method in VASP, and the static one 9%. In this cell, the program warned that the k-points may be too few for this response.", "electronic_dielectric_constant": 7.79, "static_dielectric_constant": 11.5, "mean_born_charges_e": {"As": 0.08, "Ge": 1.96, "Se": -1.52, "Si": 2.36}}, "run_times": ["r²SCAN+rVV10 relaxation, perturbation theory with a field and Allen–Feldman sums in our DFT code (100 atoms): 1,029 s on 16 vCPUs (AMD EPYC)."]}